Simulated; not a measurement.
{"formula": "Y2V4Zn3N3", "space_group": "C2/c", "property": "Bader charges", "method": {"name": "r²SCAN, with Bader's analysis of the density", "program": "our DFT code", "known_error": "In our tests on over 100 crystals, our DFT code's and VASP's mean charges of an element differed by 0.01 e in the median, and by about 0.3 e at most, in perchlorates, where our DFT code's match a calculation with all the electrons."}, "notes": ["A Bader charge is not an oxidation state: in a salt it's usually smaller, and in an alloy it also counts how the atoms share the space.", "Our own script averages the atoms' charges, and gives any maximum of the density on a bond between two like atoms of a non-metal or metalloid to those atoms.", "Electrons between the atoms, as in an electride, count as an atom's unless the density has a maximum there."], "caution": "The crystal's structure or ground state is in some doubt; see the notes after the results.", "structure": {"cell": {"a": 9.232, "b": 5.342, "c": 13.506, "beta": 103.15}, "sites": [["Y", "8f", 0.0412, 0.08, 0.8824], ["V", "8f", 0.107, 0.4105, 0.0701], ["V", "8f", 0.2285, 0.4199, 0.429], ["Zn", "4e", 0, 0.4278, 0.25], ["Zn", "8f", 0.2461, 0.1626, 0.2499], ["N", "4c", 0.25, 0.25, 0], ["N", "8f", 0.0846, 0.2547, 0.5013]], "relaxed_in": "r²SCAN", "starting_structure": "a calculated one from the Open Quantum Materials Database"}, "values": {"mean_charges_e": {"Y": 1.69, "V": 1.12, "Zn": -0.83, "N": -1.79}, "mean_basin_volumes_Å3": {"Y": 14.1, "V": 10.7, "Zn": 19.3, "N": 11.1}}, "ground_state": {"method": "r²SCAN", "program": "our DFT code", "energy_above_hull_meV_per_atom": 64, "magnetic_order": "antiferromagnetic"}, "notes_on_the_results": {"notes": ["The remaining notes are on the crystal's structure and ground state.", "Only some starts reach its moments, and DFT often gives such a metal moments that the real one lacks, so this one's may not be real."]}, "run_times": {"this_property": ["Our DFT code, r²SCAN single point with Bader charges (48 atoms, 150 k-points, spin-polarised): 5.5 min on 16 vCPUs (Intel Xeon)."]}}